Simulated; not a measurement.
{"series": "interstitial H beside site 52 in a stack of HfO₂/SiO₂ on Si(001), and in stacks of the same bonding, by the channel's share of Ge", "what_changes": "the channel's share of Ge", "about": "These values are gathered from the members' own records, and the series may have further members that aren't given here. A pair of members is compared in the methods that have both. The methods disagree on it if two put it in opposite orders, each by more than any stated margin, and it's otherwise too close to tell if one is within that margin. Signs are counted likewise. A percentage is null where the mean size is within the margin. Agreement between methods doesn't show that they're right.", "quantities": [{"quantity": "the formation energy of charge 0, in eV, with atoms exchanged with their elements", "methods_and_checks": ["Plane-wave PAW DFT, with waves that fade out about a cutoff of 510 eV and end at 561, the one k-point (¼, ¼, ¼) and 0.01 eV of Gaussian smearing. The meta-GGA r²SCAN and the screened hybrid HSE06 each relaxed all the atoms, at a fixed lattice. Each cell is a periodic stack of 200 to 350 atoms or so, and a charge's images are corrected for in a model of layered dielectrics. Each charge has the lowest form that a search found near that site with the charge kept at the defect. Where a level lies outside the stack's gap, one of its charges is only metastable, and may lie several eV over a form that gives its carrier to the bands. A layer's band edges are calculated apart, in the same functional on a k-mesh, and lined up by the potential at its inner atoms. They are the bulk material's, and lack a thin layer's confinement, though a monolayer's are those of the lone sheet. A crystal's have r²SCAN's shift from spin–orbit coupling, which nothing else has, and a glass's lie in the tails of its bands. Against 10 measured levels of dangling bonds at Si and SiC under SiO₂, HSE06 was 0.58 eV off on average (28% of the gap). That failed our check, as it did no better between like cases than predicting no change. On Si its +1/0 levels were on average 0.31 eV too low (28%), and its 0/−1 levels 0.13 eV too high (12%). On SiC those of a C adatom over a second-layer C, which may not be the measured centre, were 2.01 eV too high (62%). Against 46 measured levels of main-group defects in bulk crystals, placed in the middle of such stacks' channels, HSE06 gave a value for 43, and was 0.13 eV off on average (7% of the gap). That missed our marks, but beat predicting no change between like cases. Against 24 measured levels of transition metals placed likewise, HSE06 was 0.18 eV off on average (13% of the gap). That passed our check. Against 9 measured levels in insulators, which are less surely assigned, HSE06 gave a value for 7, and was 0.54 eV off on average (8% of the insulator's calculated gap), mostly too low. That missed our marks, but beat predicting no change between like cases. Against 36 measured valence offsets at insulators, HSE06 was 0.73 eV off on average (36% of their size), mostly too low. That missed our marks, but beat predicting no change between like cases. HSE06's isotropic hyperfine couplings were a median of 22% from 9 measured ones. That missed our marks, but beat predicting no change between like cases."], "members": [{"member": "0%: interstitial H, 6.5 Å into the Si from interface 1, the upper (001) face of Si under SiO₂ (started beside Si52), from the valence edge of Si", "HSE06": 1.73, "HISS": 1.83, "r²SCAN": 1.62}, {"member": "25%: interstitial H, 6.6 Å into the Si₀.₇₅Ge₀.₂₅ from interface 4, the lower (001) face of Si₀.₇₅Ge₀.₂₅ under SiO₂ (started beside Si52), from the valence edge of Si₀.₇₅Ge₀.₂₅", "HSE06": 1.76, "HISS": 1.85, "r²SCAN": 1.66}, {"member": "50%: interstitial H, 6.7 Å into the Si₀.₅Ge₀.₅ from interface 1, the upper (001) face of Si₀.₅Ge₀.₅ under SiO₂ (started beside Si52), from the valence edge of Si₀.₅Ge₀.₅", "HSE06": 1.78, "HISS": 1.86, "r²SCAN": 1.67}], "agreement": {"margin": 0.05, "all methods": {"on_each_member's_sign": {"agree": 3, "disagree": 0}, "on_each_pair's_order": {"agree": 0, "disagree": 0, "too_close_to_tell": 3}}, "HISS against HSE06": {"on_each_member's_sign": {"agree": 3, "disagree": 0}, "on_each_pair's_order": {"agree": 0, "disagree": 0, "too_close_to_tell": 3}, "mean_difference": 0.09, "mean_absolute_difference_as_percent_of_the_mean_size": 5.1, "mean_absolute_difference_in_changes_between_members_as_percent_of_their_mean_size": null}, "r²SCAN against HSE06": {"on_each_member's_sign": {"agree": 3, "disagree": 0}, "on_each_pair's_order": {"agree": 0, "disagree": 0, "too_close_to_tell": 3}, "mean_difference": -0.107, "mean_absolute_difference_as_percent_of_the_mean_size": 6.1, "mean_absolute_difference_in_changes_between_members_as_percent_of_their_mean_size": null}}}, {"quantity": "the formation energy of charge −1, in eV, with atoms exchanged with their elements and the Fermi level at the valence edge that each member names", "methods_and_checks": ["Plane-wave PAW DFT, with waves that fade out about a cutoff of 510 eV and end at 561, the one k-point (¼, ¼, ¼) and 0.01 eV of Gaussian smearing. The meta-GGA r²SCAN and the screened hybrid HSE06 each relaxed all the atoms, at a fixed lattice. Each cell is a periodic stack of 200 to 350 atoms or so, and a charge's images are corrected for in a model of layered dielectrics. Each charge has the lowest form that a search found near that site with the charge kept at the defect. Where a level lies outside the stack's gap, one of its charges is only metastable, and may lie several eV over a form that gives its carrier to the bands. A layer's band edges are calculated apart, in the same functional on a k-mesh, and lined up by the potential at its inner atoms. They are the bulk material's, and lack a thin layer's confinement, though a monolayer's are those of the lone sheet. A crystal's have r²SCAN's shift from spin–orbit coupling, which nothing else has, and a glass's lie in the tails of its bands. Against 10 measured levels of dangling bonds at Si and SiC under SiO₂, HSE06 was 0.58 eV off on average (28% of the gap). That failed our check, as it did no better between like cases than predicting no change. On Si its +1/0 levels were on average 0.31 eV too low (28%), and its 0/−1 levels 0.13 eV too high (12%). On SiC those of a C adatom over a second-layer C, which may not be the measured centre, were 2.01 eV too high (62%). Against 46 measured levels of main-group defects in bulk crystals, placed in the middle of such stacks' channels, HSE06 gave a value for 43, and was 0.13 eV off on average (7% of the gap). That missed our marks, but beat predicting no change between like cases. Against 24 measured levels of transition metals placed likewise, HSE06 was 0.18 eV off on average (13% of the gap). That passed our check. Against 9 measured levels in insulators, which are less surely assigned, HSE06 gave a value for 7, and was 0.54 eV off on average (8% of the insulator's calculated gap), mostly too low. That missed our marks, but beat predicting no change between like cases. Against 36 measured valence offsets at insulators, HSE06 was 0.73 eV off on average (36% of their size), mostly too low. That missed our marks, but beat predicting no change between like cases. HSE06's isotropic hyperfine couplings were a median of 22% from 9 measured ones. That missed our marks, but beat predicting no change between like cases."], "members": [{"member": "0%: interstitial H, 7.4 Å into the Si from interface 4, the lower (001) face of Si under SiO₂ (started beside Si52), from the valence edge of Si", "HSE06": 2.41, "HISS": 2.8, "r²SCAN": 2.15}, {"member": "25%: interstitial H, 7.5 Å into the Si₀.₇₅Ge₀.₂₅ from interface 4, the lower (001) face of Si₀.₇₅Ge₀.₂₅ under SiO₂ (started beside Si52), from the valence edge of Si₀.₇₅Ge₀.₂₅", "HSE06": 2.07, "HISS": 2.42, "r²SCAN": 1.83}, {"member": "50%: interstitial H, 7.2 Å into the Si₀.₅Ge₀.₅ from interface 1, the upper (001) face of Si₀.₅Ge₀.₅ under SiO₂ (started beside Si52), from the valence edge of Si₀.₅Ge₀.₅", "HSE06": 1.76, "HISS": 2.11, "r²SCAN": 1.54}], "agreement": {"margin": 0.05, "all methods": {"on_each_member's_sign": {"agree": 3, "disagree": 0}, "on_each_pair's_order": {"agree": 3, "disagree": 0}}, "HISS against HSE06": {"on_each_member's_sign": {"agree": 3, "disagree": 0}, "on_each_pair's_order": {"agree": 3, "disagree": 0}, "mean_difference": 0.363, "mean_absolute_difference_as_percent_of_the_mean_size": 17.5, "mean_absolute_difference_in_changes_between_members_as_percent_of_their_mean_size": 6.2}, "r²SCAN against HSE06": {"on_each_member's_sign": {"agree": 3, "disagree": 0}, "on_each_pair's_order": {"agree": 3, "disagree": 0}, "mean_difference": -0.24, "mean_absolute_difference_as_percent_of_the_mean_size": 11.5, "mean_absolute_difference_in_changes_between_members_as_percent_of_their_mean_size": 6.2}}}, {"quantity": "the formation energy of charge +1, in eV, with atoms exchanged with their elements and the Fermi level at the valence edge that each member names", "methods_and_checks": ["Plane-wave PAW DFT, with waves that fade out about a cutoff of 510 eV and end at 561, the one k-point (¼, ¼, ¼) and 0.01 eV of Gaussian smearing. The meta-GGA r²SCAN and the screened hybrid HSE06 each relaxed all the atoms, at a fixed lattice. Each cell is a periodic stack of 200 to 350 atoms or so, and a charge's images are corrected for in a model of layered dielectrics. Each charge has the lowest form that a search found near that site with the charge kept at the defect. Where a level lies outside the stack's gap, one of its charges is only metastable, and may lie several eV over a form that gives its carrier to the bands. A layer's band edges are calculated apart, in the same functional on a k-mesh, and lined up by the potential at its inner atoms. They are the bulk material's, and lack a thin layer's confinement, though a monolayer's are those of the lone sheet. A crystal's have r²SCAN's shift from spin–orbit coupling, which nothing else has, and a glass's lie in the tails of its bands. Against 10 measured levels of dangling bonds at Si and SiC under SiO₂, HSE06 was 0.58 eV off on average (28% of the gap). That failed our check, as it did no better between like cases than predicting no change. On Si its +1/0 levels were on average 0.31 eV too low (28%), and its 0/−1 levels 0.13 eV too high (12%). On SiC those of a C adatom over a second-layer C, which may not be the measured centre, were 2.01 eV too high (62%). Against 46 measured levels of main-group defects in bulk crystals, placed in the middle of such stacks' channels, HSE06 gave a value for 43, and was 0.13 eV off on average (7% of the gap). That missed our marks, but beat predicting no change between like cases. Against 24 measured levels of transition metals placed likewise, HSE06 was 0.18 eV off on average (13% of the gap). That passed our check. Against 9 measured levels in insulators, which are less surely assigned, HSE06 gave a value for 7, and was 0.54 eV off on average (8% of the insulator's calculated gap), mostly too low. That missed our marks, but beat predicting no change between like cases. Against 36 measured valence offsets at insulators, HSE06 was 0.73 eV off on average (36% of their size), mostly too low. That missed our marks, but beat predicting no change between like cases. HSE06's isotropic hyperfine couplings were a median of 22% from 9 measured ones. That missed our marks, but beat predicting no change between like cases."], "members": [{"member": "0%: interstitial H, 7.8 Å into the Si from interface 4, the lower (001) face of Si under SiO₂ (started beside Si52), from the valence edge of Si", "HSE06": 0.83, "HISS": 0.67, "r²SCAN": 1.02}, {"member": "25%: interstitial H, 6.6 Å into the Si₀.₇₅Ge₀.₂₅ from interface 4, the lower (001) face of Si₀.₇₅Ge₀.₂₅ under SiO₂ (started beside Si52), from the valence edge of Si₀.₇₅Ge₀.₂₅", "HSE06": 1.07, "HISS": 0.93, "r²SCAN": 1.24}, {"member": "50%: interstitial H, 8.1 Å into the Si₀.₅Ge₀.₅ from interface 4, the lower (001) face of Si₀.₅Ge₀.₅ under SiO₂ (started beside Si52), from the valence edge of Si₀.₅Ge₀.₅", "HSE06": 1.28, "HISS": 1.15, "r²SCAN": 1.43}], "agreement": {"margin": 0.05, "all methods": {"on_each_member's_sign": {"agree": 3, "disagree": 0}, "on_each_pair's_order": {"agree": 3, "disagree": 0}}, "HISS against HSE06": {"on_each_member's_sign": {"agree": 3, "disagree": 0}, "on_each_pair's_order": {"agree": 3, "disagree": 0}, "mean_difference": -0.143, "mean_absolute_difference_as_percent_of_the_mean_size": 13.5, "mean_absolute_difference_in_changes_between_members_as_percent_of_their_mean_size": 6.7}, "r²SCAN against HSE06": {"on_each_member's_sign": {"agree": 3, "disagree": 0}, "on_each_pair's_order": {"agree": 3, "disagree": 0}, "mean_difference": 0.17, "mean_absolute_difference_as_percent_of_the_mean_size": 16.0, "mean_absolute_difference_in_changes_between_members_as_percent_of_their_mean_size": 8.9}}}, {"quantity": "the level +1/0, in eV over the valence edge that each member names", "methods_and_checks": ["Plane-wave PAW DFT, with waves that fade out about a cutoff of 510 eV and end at 561, the one k-point (¼, ¼, ¼) and 0.01 eV of Gaussian smearing. The meta-GGA r²SCAN and the screened hybrid HSE06 each relaxed all the atoms, at a fixed lattice. Each cell is a periodic stack of 200 to 350 atoms or so, and a charge's images are corrected for in a model of layered dielectrics. Each charge has the lowest form that a search found near that site with the charge kept at the defect. Where a level lies outside the stack's gap, one of its charges is only metastable, and may lie several eV over a form that gives its carrier to the bands. A layer's band edges are calculated apart, in the same functional on a k-mesh, and lined up by the potential at its inner atoms. They are the bulk material's, and lack a thin layer's confinement, though a monolayer's are those of the lone sheet. A crystal's have r²SCAN's shift from spin–orbit coupling, which nothing else has, and a glass's lie in the tails of its bands. Against 10 measured levels of dangling bonds at Si and SiC under SiO₂, HSE06 was 0.58 eV off on average (28% of the gap). That failed our check, as it did no better between like cases than predicting no change. On Si its +1/0 levels were on average 0.31 eV too low (28%), and its 0/−1 levels 0.13 eV too high (12%). On SiC those of a C adatom over a second-layer C, which may not be the measured centre, were 2.01 eV too high (62%). Against 46 measured levels of main-group defects in bulk crystals, placed in the middle of such stacks' channels, HSE06 gave a value for 43, and was 0.13 eV off on average (7% of the gap). That missed our marks, but beat predicting no change between like cases. Against 24 measured levels of transition metals placed likewise, HSE06 was 0.18 eV off on average (13% of the gap). That passed our check. Against 9 measured levels in insulators, which are less surely assigned, HSE06 gave a value for 7, and was 0.54 eV off on average (8% of the insulator's calculated gap), mostly too low. That missed our marks, but beat predicting no change between like cases. Against 36 measured valence offsets at insulators, HSE06 was 0.73 eV off on average (36% of their size), mostly too low. That missed our marks, but beat predicting no change between like cases. HSE06's isotropic hyperfine couplings were a median of 22% from 9 measured ones. That missed our marks, but beat predicting no change between like cases."], "members": [{"member": "0%: interstitial H, in charge +1, 7.8 Å into the Si from interface 4, the lower (001) face of Si under SiO₂; in charge 0, 6.5 Å into the Si from interface 1, the upper (001) face of Si under SiO₂ (started beside Si52), from the valence edge of Si", "note": "In HSE06 these two charges are never the lowest together.", "HSE06": 0.9, "TASK": 0.7, "r²SCAN": 0.6}, {"member": "25%: interstitial H, in charge +1, 6.6 Å into the Si₀.₇₅Ge₀.₂₅ from interface 4, the lower (001) face of Si₀.₇₅Ge₀.₂₅ under SiO₂; in charge 0, 6.6 Å into the Si₀.₇₅Ge₀.₂₅ from interface 4, the lower (001) face of Si₀.₇₅Ge₀.₂₅ under SiO₂ (started beside Si52), from the valence edge of Si₀.₇₅Ge₀.₂₅", "note": "In HSE06 these two charges are never the lowest together.", "HSE06": 0.69, "HISS": 0.92, "TASK": 0.53, "r²SCAN": 0.42}, {"member": "50%: interstitial H, in charge +1, 8.1 Å into the Si₀.₅Ge₀.₅ from interface 4, the lower (001) face of Si₀.₅Ge₀.₅ under SiO₂; in charge 0, 6.7 Å into the Si₀.₅Ge₀.₅ from interface 1, the upper (001) face of Si₀.₅Ge₀.₅ under SiO₂ (started beside Si52), from the valence edge of Si₀.₅Ge₀.₅", "note": "In HSE06 these two charges are never the lowest together.", "HSE06": 0.5, "HISS": 0.71, "TASK": 0.35, "r²SCAN": 0.24}]}, {"quantity": "the level +1/−1, in eV over the valence edge that each member names", "methods_and_checks": ["Plane-wave PAW DFT, with waves that fade out about a cutoff of 510 eV and end at 561, the one k-point (¼, ¼, ¼) and 0.01 eV of Gaussian smearing. The meta-GGA r²SCAN and the screened hybrid HSE06 each relaxed all the atoms, at a fixed lattice. Each cell is a periodic stack of 200 to 350 atoms or so, and a charge's images are corrected for in a model of layered dielectrics. Each charge has the lowest form that a search found near that site with the charge kept at the defect. Where a level lies outside the stack's gap, one of its charges is only metastable, and may lie several eV over a form that gives its carrier to the bands. A layer's band edges are calculated apart, in the same functional on a k-mesh, and lined up by the potential at its inner atoms. They are the bulk material's, and lack a thin layer's confinement, though a monolayer's are those of the lone sheet. A crystal's have r²SCAN's shift from spin–orbit coupling, which nothing else has, and a glass's lie in the tails of its bands. Against 10 measured levels of dangling bonds at Si and SiC under SiO₂, HSE06 was 0.58 eV off on average (28% of the gap). That failed our check, as it did no better between like cases than predicting no change. On Si its +1/0 levels were on average 0.31 eV too low (28%), and its 0/−1 levels 0.13 eV too high (12%). On SiC those of a C adatom over a second-layer C, which may not be the measured centre, were 2.01 eV too high (62%). Against 46 measured levels of main-group defects in bulk crystals, placed in the middle of such stacks' channels, HSE06 gave a value for 43, and was 0.13 eV off on average (7% of the gap). That missed our marks, but beat predicting no change between like cases. Against 24 measured levels of transition metals placed likewise, HSE06 was 0.18 eV off on average (13% of the gap). That passed our check. Against 9 measured levels in insulators, which are less surely assigned, HSE06 gave a value for 7, and was 0.54 eV off on average (8% of the insulator's calculated gap), mostly too low. That missed our marks, but beat predicting no change between like cases. Against 36 measured valence offsets at insulators, HSE06 was 0.73 eV off on average (36% of their size), mostly too low. That missed our marks, but beat predicting no change between like cases. HSE06's isotropic hyperfine couplings were a median of 22% from 9 measured ones. That missed our marks, but beat predicting no change between like cases."], "members": [{"member": "0%: interstitial H, in charge +1, 7.8 Å into the Si from interface 4, the lower (001) face of Si under SiO₂; in charge −1, 7.4 Å into the Si from interface 4, the lower (001) face of Si under SiO₂ (started beside Si52), from the valence edge of Si", "HSE06": 0.79, "HISS": 1.06, "TASK": 0.66, "r²SCAN": 0.57}, {"member": "25%: interstitial H, in charge +1, 6.6 Å into the Si₀.₇₅Ge₀.₂₅ from interface 4, the lower (001) face of Si₀.₇₅Ge₀.₂₅ under SiO₂; in charge −1, 7.5 Å into the Si₀.₇₅Ge₀.₂₅ from interface 4, the lower (001) face of Si₀.₇₅Ge₀.₂₅ under SiO₂ (started beside Si52), from the valence edge of Si₀.₇₅Ge₀.₂₅", "HSE06": 0.5, "HISS": 0.75, "TASK": 0.38, "r²SCAN": 0.29}, {"member": "50%: interstitial H, in charge +1, 8.1 Å into the Si₀.₅Ge₀.₅ from interface 4, the lower (001) face of Si₀.₅Ge₀.₅ under SiO₂; in charge −1, 7.2 Å into the Si₀.₅Ge₀.₅ from interface 1, the upper (001) face of Si₀.₅Ge₀.₅ under SiO₂ (started beside Si52), from the valence edge of Si₀.₅Ge₀.₅", "HSE06": 0.24, "HISS": 0.48, "TASK": 0.15, "r²SCAN": 0.05}], "agreement": {"margin": 0.05, "HISS against HSE06": {"on_each_member's_sign": {"agree": 3, "disagree": 0}, "on_each_pair's_order": {"agree": 3, "disagree": 0}, "mean_difference": 0.253, "mean_absolute_difference_as_percent_of_the_mean_size": 49.7, "mean_absolute_difference_in_changes_between_members_as_percent_of_their_mean_size": 5.5}, "TASK against HSE06": {"on_each_member's_sign": {"agree": 3, "disagree": 0}, "on_each_pair's_order": {"agree": 3, "disagree": 0}, "mean_difference": -0.113, "mean_absolute_difference_as_percent_of_the_mean_size": 22.2, "mean_absolute_difference_in_changes_between_members_as_percent_of_their_mean_size": 7.3}, "r²SCAN against HSE06": {"on_each_member's_sign": {"agree": 2, "disagree": 0, "too_close_to_tell": 1}, "on_each_pair's_order": {"agree": 3, "disagree": 0}, "mean_difference": -0.207, "mean_absolute_difference_as_percent_of_the_mean_size": 40.5, "mean_absolute_difference_in_changes_between_members_as_percent_of_their_mean_size": 5.5}}}, {"quantity": "the level 0/−1, in eV over the valence edge that each member names", "methods_and_checks": ["Plane-wave PAW DFT, with waves that fade out about a cutoff of 510 eV and end at 561, the one k-point (¼, ¼, ¼) and 0.01 eV of Gaussian smearing. The meta-GGA r²SCAN and the screened hybrid HSE06 each relaxed all the atoms, at a fixed lattice. Each cell is a periodic stack of 200 to 350 atoms or so, and a charge's images are corrected for in a model of layered dielectrics. Each charge has the lowest form that a search found near that site with the charge kept at the defect. Where a level lies outside the stack's gap, one of its charges is only metastable, and may lie several eV over a form that gives its carrier to the bands. A layer's band edges are calculated apart, in the same functional on a k-mesh, and lined up by the potential at its inner atoms. They are the bulk material's, and lack a thin layer's confinement, though a monolayer's are those of the lone sheet. A crystal's have r²SCAN's shift from spin–orbit coupling, which nothing else has, and a glass's lie in the tails of its bands. Against 10 measured levels of dangling bonds at Si and SiC under SiO₂, HSE06 was 0.58 eV off on average (28% of the gap). That failed our check, as it did no better between like cases than predicting no change. On Si its +1/0 levels were on average 0.31 eV too low (28%), and its 0/−1 levels 0.13 eV too high (12%). On SiC those of a C adatom over a second-layer C, which may not be the measured centre, were 2.01 eV too high (62%). Against 46 measured levels of main-group defects in bulk crystals, placed in the middle of such stacks' channels, HSE06 gave a value for 43, and was 0.13 eV off on average (7% of the gap). That missed our marks, but beat predicting no change between like cases. Against 24 measured levels of transition metals placed likewise, HSE06 was 0.18 eV off on average (13% of the gap). That passed our check. Against 9 measured levels in insulators, which are less surely assigned, HSE06 gave a value for 7, and was 0.54 eV off on average (8% of the insulator's calculated gap), mostly too low. That missed our marks, but beat predicting no change between like cases. Against 36 measured valence offsets at insulators, HSE06 was 0.73 eV off on average (36% of their size), mostly too low. That missed our marks, but beat predicting no change between like cases. HSE06's isotropic hyperfine couplings were a median of 22% from 9 measured ones. That missed our marks, but beat predicting no change between like cases."], "members": [{"member": "0%: interstitial H, in charge 0, 6.5 Å into the Si from interface 1, the upper (001) face of Si under SiO₂; in charge −1, 7.4 Å into the Si from interface 4, the lower (001) face of Si under SiO₂ (started beside Si52), from the valence edge of Si", "note": "In HSE06 these two charges are never the lowest together.", "HSE06": 0.67, "HISS": 0.97, "TASK": 0.61, "r²SCAN": 0.53}, {"member": "25%: interstitial H, in charge 0, 6.6 Å into the Si₀.₇₅Ge₀.₂₅ from interface 4, the lower (001) face of Si₀.₇₅Ge₀.₂₅ under SiO₂; in charge −1, 7.5 Å into the Si₀.₇₅Ge₀.₂₅ from interface 4, the lower (001) face of Si₀.₇₅Ge₀.₂₅ under SiO₂ (started beside Si52), from the valence edge of Si₀.₇₅Ge₀.₂₅", "note": "In HSE06 these two charges are never the lowest together.", "HSE06": 0.31, "HISS": 0.58, "TASK": 0.23, "r²SCAN": 0.17}, {"member": "50%: interstitial H, in charge 0, 6.7 Å into the Si₀.₅Ge₀.₅ from interface 1, the upper (001) face of Si₀.₅Ge₀.₅ under SiO₂; in charge −1, 7.2 Å into the Si₀.₅Ge₀.₅ from interface 1, the upper (001) face of Si₀.₅Ge₀.₅ under SiO₂ (started beside Si52), from the valence edge of Si₀.₅Ge₀.₅", "note": "In HSE06 these two charges are never the lowest together.", "HSE06": -0.02, "HISS": 0.25, "TASK": -0.06, "r²SCAN": -0.13}], "agreement": {"margin": 0.05, "HISS against HSE06": {"on_each_member's_sign": {"agree": 2, "disagree": 0, "too_close_to_tell": 1}, "on_each_pair's_order": {"agree": 3, "disagree": 0}, "mean_difference": 0.28, "mean_absolute_difference_as_percent_of_the_mean_size": 84.0, "mean_absolute_difference_in_changes_between_members_as_percent_of_their_mean_size": 4.3}, "TASK against HSE06": {"on_each_member's_sign": {"agree": 2, "disagree": 0, "too_close_to_tell": 1}, "on_each_pair's_order": {"agree": 3, "disagree": 0}, "mean_difference": -0.06, "mean_absolute_difference_as_percent_of_the_mean_size": 18.0, "mean_absolute_difference_in_changes_between_members_as_percent_of_their_mean_size": 5.8}, "r²SCAN against HSE06": {"on_each_member's_sign": {"agree": 2, "disagree": 0, "too_close_to_tell": 1}, "on_each_pair's_order": {"agree": 3, "disagree": 0}, "mean_difference": -0.13, "mean_absolute_difference_as_percent_of_the_mean_size": 39.0, "mean_absolute_difference_in_changes_between_members_as_percent_of_their_mean_size": 4.3}}}]}